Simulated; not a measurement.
{"formula": "Y6Mg5Au", "space_group": "Cmmm", "property": "Mössbauer parameters", "of": {"nucleus": "197Au"}, "method": {"name": "r²SCAN", "program": "dft", "known_error": "Those of linear gold(I) were 11 to 38% too small, and those of square-planar gold(III) up to 1.9 mm/s off, most of all where the measured one is near zero."}, "notes": ["Spin–orbit coupling is left out, which can move the gradients at and beside Au. In our tests it moved some heavy elements' by next to nothing, and Bi's in Bi₂Se₃ by over half.", "Where the asymmetry is near 1, the signs and Vzz's axis say little.", "The line was fitted to shifts from −1.47 to +2.45 mm/s, so one outside that range may be further off."], "values": {"sites": {"Au": {"isomer_shift_mm_per_s": null, "quadrupole_splitting_mm_per_s": 0.65, "Vzz_1e21_V_per_m2": 5.29, "asymmetry": 1.0}}}, "structure": {"cell": {"a": 5.342, "b": 16.042, "c": 7.481}, "sites": [["Y", "4k", 0, 0, 0.2636], ["Y", "8n", 0, 0.3405, 0.2569], ["Mg", "2b", 0.5, 0, 0], ["Mg", "4i", 0, 0.1699, 0], ["Mg", "4j", 0, 0.1762, 0.5], ["Au", "2c", 0.5, 0, 0.5]], "relaxed_in": "r²SCAN", "starting_structure": "a calculated one from the Alexandria database"}, "ground_state": {"method": "r²SCAN", "program": "dft", "energy_above_hull_meV_per_atom": 34, "magnetic_order": "none"}, "notes_on_the_results": {"notes": ["The parameters are for atoms at rest. Velocities are for the γ ray of 77.3 keV. The splitting has the sign of eQVzz, for the ground level's tabulated quadrupole moment Q of +547 mb (Stone, IAEA, INDC(NDS)-0833, 2021).", "At Au the isomer shift comes out as +5.08 mm/s.", "At Au, a coarser mesh of k-points changes the quadrupole splitting by 0.03 mm/s.", "At Au the asymmetry is so near 1 that the quadrupole splitting and Vzz have no sign.", "By Löwdin's projections in the DFT code, Au's d orbitals hold 9.58 electrons, and dxy + dx²−y² − (dxz + dyz)/2 − dz² is −0.01, with z along the axis of Vzz. These counts move charge from anions to cations, so they compare only between sites with like neighbours, and to about 0.03 electron. A positive imbalance makes Vzz more positive, but uneven p orbitals, which aren't counted, often outweigh it.", "The isomer shift is against a source in Pt, from the density at the nucleus by a straight line that is fitted to the measured shifts of 12 sites. It misses those by nearly a fifth of their range, so the shift isn't given as a value."]}, "run_times": {"this_property": ["r²SCAN single point with electric field gradients (12 atoms, 576 k-points): 2.6 min on 4 vCPUs (Intel Xeon).", "r²SCAN single point with electric field gradients on a coarser k-mesh as a check (12 atoms, 270 k-points): 64 s on 4 vCPUs (Intel Xeon).", "r²SCAN single point (12 atoms, 270 k-points): 13 s on 16 vCPUs (AMD EPYC).", "Together these used 18 vCPU-minutes."]}}